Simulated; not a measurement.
{"formula": "Hf4Zr2Ga3N3", "space_group": "C2/c", "property": "plasma frequency and Fermi velocity", "method": {"name": "r²SCAN", "program": "The DFT code and BoltzTraP2 26.3.1", "known_error": "In our tests on 28 metals, its plasma frequencies missed the measured ones by 13% in the median and were mostly too high, most of all in the magnets Fe and FeSn, at 1.7 and 2.6 times the measured."}, "notes": ["BoltzTraP2 interpolated the bands from 9042 irreducible k-points. The sums over the Fermi surface are at 300 K, without spin–orbit coupling. The plasma frequency is Drude's, unscreened. All electrons are taken to have one mean free path λ, which isn't calculated. Correlations that make electrons heavier are left out."], "caution": "Some of these results are doubtful; see the notes after them.", "structure": {"cell": {"a": 9.679, "b": 5.59, "c": 14.216, "beta": 103.12}, "sites": [["Hf", "8f", 0.1131, 0.0857, 0.0895], ["Hf", "8f", 0.2214, 0.0823, 0.4105], ["Zr", "8f", 0.0508, 0.4174, 0.9051], ["Ga", "4e", 0, 0.9376, 0.25], ["Ga", "8f", 0.1772, 0.4062, 0.2506], ["N", "4c", 0.25, 0.25, 0], ["N", "8f", 0.0848, 0.2458, 0.5]], "relaxed_in": "r²SCAN", "starting_structure": "a calculated one from the Open Quantum Materials Database"}, "values": {"plasma_frequency_eV": 3.57, "rms_fermi_velocity_1e5_m_per_s": 5.03, "resistivity_times_mean_free_path_1e-16_ohm_m2": 20.6, "lowest_plasma_frequency_eV": 3.09, "highest_plasma_frequency_eV": 3.8, "resistivity_times_mean_free_path_along_best_axis_1e-16_ohm_m2": 19.2, "resistivity_times_mean_free_path_along_worst_axis_1e-16_ohm_m2": 23.9}, "ground_state": {"method": "r²SCAN", "program": "dft", "energy_above_hull_meV_per_atom": 64, "magnetic_order": "none"}, "notes_on_the_results": {"notes": ["The plasma frequency is 3.80 eV at 2° from a, 3.78 along b and 3.09 at 2° from the normal to the ab plane, with a root mean square of 3.57. On their own k-mesh, these sums have 0.30 states per eV and atom at the Fermi level.", "The resistivity times λ is 19.2 × 10⁻¹⁶ Ω m² at 3° from a, 19.3 along b and 23.9 at 3° from the normal to the ab plane, with a harmonic mean of 20.6.", "These figures aren't quite converged: between the two densest k-meshes that were used, the lowest, the middle and the highest plasma frequency differ by 0.17, 0.04 and 0.05 eV, and their root mean square by 2%."]}, "run_times": {"this_property": ["r²SCAN single point with band energies, 19 runs (24 atoms, 144 k-points): from 56 s (bands at 320 k-points) to 5.5 min (bands at 1,116 k-points) on 16 vCPUs, summing to 57 min.", "BoltzTraP2, band interpolation and Boltzmann transport, 5 runs (24 atoms, 9 bands): from 4 s (164 irreducible k-points) to 73 s (3,128 irreducible k-points) on 4 vCPUs (AMD EPYC), summing to 1.7 min.", "BoltzTraP2, band interpolation and Boltzmann transport (24 atoms, 9 bands, 9,042 irreducible k-points): 4.2 min on 32 vCPUs (Intel Xeon).", "Together these used 17 vCPU-hours."]}}